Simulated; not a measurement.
{"fragment": "SiH4", "formula": "SiH4", "covered_by": "Br*, 8 in the cell, or 6.4 a nm²", "face": "tetragonal WSi₂(112)", "about": "Part of a network of reactions for the thermal atomic layer deposition of WSi2 on itself. The slab was cut from the crystal at rev-vdW-DF2's lattice (a = 3.226, c = 7.858 Å), and is 8.4 Å thick, with its lowest 57% of atoms held and Si outermost. In rev-vdW-DF2 it had the lowest surface energy of 19 endings of 9 low-index faces that aren't polar, each in its smallest cell, at chemical potentials midway between those of the film's equilibria with its two neighbouring solids. In rev-vdW-DF2's tests of this slab with Cl, CO and an adatom, a finer k-mesh than the energies' moved an energy of adsorption by up to 0.005 eV (0.3%), a wider cell (where the site was the same) by 0.04 eV (2.4%), and more held layers by 0.09 eV (5.5%), where the percentages are of those energies' mean size. Its outer atoms shift off their symmetric places, in patterns that lie within 0.02 eV a cell of one another. The film is taken to be this form of the crystal, though it may grow in another, or be amorphous.", "method": "Plane-wave PAW DFT in our DFT code. rev-vdW-DF2 made the structures and vibrations, from starts that learned potentials proposed, and r²SCAN+rVV10, optB88-vdW and RPBE are single points on those structures. optB88-vdW is close kin to rev-vdW-DF2, so their agreement shows little. RPBE has no dispersion, so it binds large fragments too weakly, to the slab and to each other. A star marks what is adsorbed. Energies are electronic, with no zero-point energy unless they say so. PET-MAD ran with D3 dispersion. The slab is W24Si60, with its lowest 48 atoms held, in a cell of 1.24 nm² by 27.5 Å, with a dipole correction. Its k-mesh is 2×2 shifted for structures and 3×3 for energies, which are extrapolated from a Gaussian smearing of 0.2 eV. Each energy had a search for lower electronic states. rev-vdW-DF2's also tested for a magnet, and the other methods have spin only where it found one. In a bond or a structure the slab's atoms are marked (s) and the layer's (l), and z is from the slab's highest atom under the layer alone. Atoms count as bonded within 1.22 times the sum of their covalent radii plus 0.1 Å, and hollows of different stacking aren't told apart. Wavenumbers are with the slab held still, so by the reduced mass the stretch of a bond to one of its atoms is too low, by up to about half where that atom is much the lighter. The layer is held still too, so the stretch of a heavy atom's bond to one of its light atoms can be several times too low. The layer's copies are spectators, and whatever the equation names is added to them. Every structure has that same count, which stay whole on the slab but are arranged anew, and its energy is taken against the layer alone, as its own search arranged it, which needn't be the lowest way. What is added can squeeze the spectators into the rest of a small cell, which can cost more than on a wide face at this coverage. Only a metal atom that is added, bare or in a complex, may bond to spectators, and not if one of its ligands is their like. Any other bond to one counts as another species, and so as another step. Whether such a layer would form, or last at a process's temperature, isn't tested here.", "the_layer_alone_in_rev-vdW-DF2": {"copies_by_their_bonds": {"Br to 1 Si": 6, "Br to 1 Si and 1 W": 2}, "it_rebuilds_the_face": "It moves atoms of the slab by up to about 0.9 Å."}, "known_errors": ["Against 9 binding energies of H, O and small molecules on Ru, Rh and Ir, derived from measurements, the mean absolute error was 0.33 eV (29% of the mean size) in rev-vdW-DF2, 0.49 (43%) in r²SCAN+rVV10, 0.33 (29%) in optB88-vdW and 0.29 (25%) in RPBE. In rev-vdW-DF2, all of them were too strong. RPBE's error is mostly that of NH₃ and two alkanes, which it binds too weakly or not at all. In rev-vdW-DF2, 7 differences between them of over 0.2 eV (0.61 on average) were 25% off, and 100% had the right sign. So rev-vdW-DF2 missed our pass mark (0.2 eV and 25%, with differences under 50% off and 85% right in sign). Trends between faces are barely tested. No measured case had a halogen, a precursor or a large ligand, or was on Mo or a compound.", "That check is of clean faces. Among spectators only two values were checked, water's binding among O on Ru and CO's barrier to burning among O on Rh (with 0.44 of a layer, against the measured 0.5), and the mean absolute error was 0.18 eV (20% of the mean size) in rev-vdW-DF2, 0.33 (37%) in r²SCAN+rVV10, 0.18 (21%) in optB88-vdW and 0.27 (30%) in RPBE. These are too few for a pass.", "A lower arrangement may exist. A fragment that is no step's reactant has seldom had such a start.", "Of 161 random states and tops on covered faces, a search twice as long from another seed found one lower by over 0.1 eV for 29 (18%), by 1.12 eV at most, and only a higher one for 25. It found one for 1 of the 2 that had none.", "In 14 random cases with no spin in the narrower cells, VASP's r²SCAN+rVV10 gave the saddles' heights over their two ends within 0.008 eV of this program's on average (1.0% of their mean size), and 0.04 eV at worst."], "search": "The learned potential PET-MAD relaxed 112 starts, and then 64 changes to the lowest. The starts brought the free molecule down onto the layer or into a hole in it, or took its poses from the clean face, so a lower form may lie behind a barrier. Another learned potential relaxed the lowest again. DFT relaxed 4 of the proposed structures.", "reaction": "SiH4(g) → SiH4*", "its_energy_eV": {"covered": {"rev-vdW-DF2": -0.21, "r²SCAN+rVV10": -0.24, "optB88-vdW": -0.3, "RPBE": 0.3, "range": "0.60 eV, 229% of their mean size (0.09 eV without RPBE)", "signs": "differ, but only by RPBE's"}, "clean": {"rev-vdW-DF2": -0.23, "r²SCAN+rVV10": -0.23, "optB88-vdW": -0.28, "RPBE": 0.1}}, "rise_from_the_clean_face_eV": {"rev-vdW-DF2": 0.02, "r²SCAN+rVV10": -0.01, "optB88-vdW": -0.02, "RPBE": 0.2, "range": "0.22 eV, of values near zero (0.04 eV without RPBE)", "signs": "too near zero to tell"}, "in_rev-vdW-DF2": {"bonded": "it lies clear of the slab", "bonded_on_the_clean_face": "no bond to the slab", "bonds_to_the_slab_Å": "none, and the nearest contact is 3.16 Å", "own_bonds_Å": {"Si1–H2": 1.49, "Si1–H3": 1.49, "Si1–H4": 1.49, "Si1–H5": 1.49}, "bader_charge_e": -0.01, "bader_charges_e": {"Si1": 2.62, "H2": -0.66, "H3": -0.65, "H4": -0.66, "H5": -0.66}, "work_function_eV": {"the_layer_alone": 5.37, "with_it": 5.37}, "wavenumbers_cm-1": "54 60 79 172 240 259 873 877 886 936 945 2149 2157 2172 2186", "to_the_nearest_spectators_Å": ["Si1–Br(l) 3.59", "Si1–Br(l) 3.68", "Si1–Br(l) 3.80"], "structure_Å": "Si1 0.00 0.00 3.75; H2 0.07 0.14 2.27; H3 -0.95 1.00 4.31; H4 1.36 0.22 4.33; H5 -0.46 -1.38 4.09; Br(l) -3.23 -0.28 2.21; Br(l) 0.88 3.21 2.17; Br(l) 1.42 -2.47 1.23"}, "notes_on_the_results": {"doubts": ["SiH4*, with the layer, moves an atom of the slab by about 0.97 Å, so it doesn't simply lie on the face as that was cut."]}, "run_times": ["a search for a fragment's layers with the learned potential PET-MAD (100 atoms): 1,198 s on 16 vCPUs (AMD EPYC).", "anneals by molecular dynamics, and relaxations with a learned potential, and not DFT (92 atoms): 98 s on one shared H100.", "relaxations with a learned potential, and not DFT, 2 runs (92 to 97 atoms): 1 to 2 s each on one shared H100.", "rev-vdW-DF2 relaxation of a slab in our DFT code, 8 runs (92 to 97 atoms): 66 to 349 s each on 16 vCPUs (AMD EPYC, Intel Xeon).", "rev-vdW-DF2 single point on a slab in our DFT code, with a search for lower electronic states, 4 runs (92 to 97 atoms): 29 to 490 s each on 16 vCPUs (AMD EPYC, Intel Xeon).", "a search for a fragment's poses with the learned potential PET-MAD (89 atoms): 140 s on 16 vCPUs (AMD EPYC).", "a search for a fragment's poses among spectators with the learned potential PET-MAD (97 atoms): 468 s on 16 vCPUs (AMD EPYC).", "r²SCAN+rVV10 single point on a slab in our DFT code, with a search for lower electronic states, 2 runs (92 to 97 atoms): 109 to 214 s each on 16 vCPUs (AMD EPYC, Intel Xeon).", "optB88-vdW single point on a slab in our DFT code, with a search for lower electronic states, 2 runs (92 to 97 atoms): 46 to 75 s each on 16 vCPUs (AMD EPYC, Intel Xeon).", "RPBE single point on a slab in our DFT code, with a search for lower electronic states, 2 runs (92 to 97 atoms): 48 to 79 s each on 16 vCPUs (Intel Xeon).", "rev-vdW-DF2 force constants of an adsorbate by finite differences in our DFT code (97 atoms): 384 s on 16 vCPUs (AMD EPYC)."]}